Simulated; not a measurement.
{"formula": "La2CoMnO6", "space_group": "P2_1/c", "property": "band gap and magnetic moments under pressure", "method": {"name": "r²SCAN+U (U = 2.3 eV on Co and 1.7 eV on Mn), from cells of slightly less and more volume with the shape and atoms relaxed, at 0 K", "program": "dft", "known_error": "In our tests of r²SCAN on nine mostly stiff crystals without moments, the gap's dE/d ln V was on average 1.0 eV from the measured one and its dE/dP 7 meV per GPa, though a soft crystal's error per GPa can be many times that, and those tests say nothing of a magnet's slopes."}, "notes": ["The remaining notes are on the crystal's structure and ground state.", "In our tests on oxides, the gap in r²SCAN with a U missed measured ones by 0.5 eV on average, and was about as often too wide as too narrow.", "r²SCAN+U can choose the wrong magnetic order, or give one to a crystal that really has none."], "caution": "Some of these results are doubtful; see the notes after them.", "values": {"gap_slope_with_pressure_meV_per_GPa": null, "gap_slope_with_log_volume_eV": null, "least_direct_gap_slope_with_log_volume_eV": null, "log_moment_slope_with_log_volume": 0.22, "hydrostatic_bulk_modulus_GPa": 164}, "structure": {"cell": {"a": 5.521, "b": 5.518, "c": 9.559, "beta": 125.54}, "sites": [["La", "4e", 0.2443, 0.0294, 0.7502], ["Co", "2a", 0, 0, 0], ["Mn", "2d", 0.5, 0, 0.5], ["O", "4e", 0.1948, 0.2133, 0.4629], ["O", "4e", 0.2508, 0.7299, 0.4617], ["O", "4e", 0.3298, 0.0107, 0.2595]], "relaxed_in": "r²SCAN+U (U = 2.3 eV on Co and 1.7 eV on Mn)", "starting_structure": "a calculated one from the Materials Project"}, "ground_state": {"method": "r²SCAN+U", "program": "dft", "energy_above_hull_meV_per_atom": 0, "band_gap_eV": 1.58, "magnetic_order": "ferromagnetic"}, "notes_on_the_results": {"notes": ["With 2% less and more volume (steps of 0.02 in ln V), and the shape and atoms relaxed, in the same magnetic order, the pressure changes by +3.44 and −3.12 GPa, which is a bulk modulus of 164 GPa. Each 1% of volume changes a by 0.22%, b by 0.44% and c by 0.30%, and the angles too.", "The r²SCAN+U gap changes by −2 meV when squeezed and by −12 meV when stretched. Those make no single slope. The squeezed side alone gives a dE/d ln V of 0.10 eV and the stretched side −0.62, and neither counts as a result.", "The least direct gap changes by +5 meV when squeezed and by −19 meV when stretched. Those make no single slope. The squeezed side alone gives a dE/d ln V of −0.24 eV and the stretched side −0.93, and neither counts as a result.", "The integral of the spin density's size, which is 0.64 μB per atom, changes by −0.42% when squeezed and by +0.45% when stretched, so d ln m/d ln V is 0.22. The net moment doesn't change."]}, "run_times": {"this_property": ["r²SCAN+U relaxation in a fixed cell, 7 runs (20 atoms, 150 k-points, spin-polarised): from 24 s (1 step) to 75 s (4 steps) on 16 vCPUs (AMD EPYC), summing to 6.2 min.", "r²SCAN+U single point with band energies, 3 runs (20 atoms, 150 k-points, spin-polarised): from 28 s (bands at 52 k-points) to 33 s (bands at 48 k-points) on 16 vCPUs (AMD EPYC), summing to 92 s.", "Together these used 2.1 vCPU-hours."]}}